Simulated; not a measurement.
{"material": "amorphous In₀.₇Lu₀.₃O₀.₉₁N₀.₃₉ on GaN", "family": "amorphous insulators on GaN and silicon carbide", "design": {"channel": "GaN", "host": "In", "guest": "Lu", "share": 0.3, "nitrogen": 0.3}, "what": "one periodic stack of amorphous In₀.₇Lu₀.₃O₀.₉₁N₀.₃₉ and GaN(0001), with two interfaces", "formula": "Ga120In37Lu16H18N143O54", "method": "Quenched from the melt with the learned potential PET-MAD, and partly relaxed in r²SCAN with the channel's inner planes held. The barriers use this stack's line-up, HSE06 edges for the channel, and dielectric-dependent PBE0 edges for the vibrating glass. The channel is two mirrored halves, whose backs are capped with hydrogen and face each other across a gap.", "check_against_measurements": {"summary": "Barriers for holes were compared with 18 photoemission values from three groups, mostly of simple oxides on GaN. A change of insulator within one group's values was 0.63 eV off, against 1.03 eV for predicting no change, but among the metal oxides alone it was hardly better than predicting no change. Barriers for electrons failed the same check (1.6 eV off, no better than no change), and oxynitrides, the interface's own dipole and the other properties are unchecked.", "properties": {"barrier for holes": {"bar": "missed, with an error in a change of 0.63 eV, where 0.5 was allowed and predicting no change gives 1.03", "least_change_taken_as_resolved": "0.65 eV"}}, "failed": {"barrier for electrons": "an error in a change of 1.63 eV, against a bar of 0.50 and 1.60 for predicting no change"}}, "known_limit": "Against 12 measured cases on GaN and SiC, ten of this method's conduction edges were within about 0.8 eV, as often high as low. MgO's was about 3 eV too low, and that of an oxide of Al and Ti 1.5 eV too high. So a change in the barrier for electrons between insulators was no better than predicting none.", "caveats": ["By our own rule, a cell is partly crystallised if its cations' strongest Bragg peak is over half a perfect crystal's. Glassy ones have 0.15 to 0.4 of it, and some lie between.", "The hybrid's gaps of these glasses can miss those of real films by about 2 eV either way. Silica's is 9.9 eV against a measured 8.9 (Afanas'ev and Stesmans, 2000), and MgO's barriers on GaN are 2.3 eV for holes and 0.1 for electrons, against a measured 1.2 and 2.8 (Supardan and colleagues, 2019)."], "quench_ps": 13.8, "partly_crystallised": false, "strongest_bragg_peak_of_the_cations": 0.284, "barriers_ev": {"electrons": -1.577, "holes": 0.424}, "r2scan_gap_at_one_k_point_ev": 1.097, "largest_force_left_ev_angstrom": 0.183, "structure_from_learned_potential": {"lattice_angstrom": [[9.567, 5.524, 0.0], [-9.567, 5.524, 0.0], [0.0, 0.0, 48.242]], "sites_fractional": [["Ga", 0.0011, 0.4949, 0.5819], ["Ga", 0.1637, 0.8286, 0.5816], ["Ga", 0.0009, 0.9982, 0.5817], ["Ga", 0.1671, 0.3297, 0.5811], ["Ga", 0.3317, 0.6627, 0.5824], ["Ga", 0.3361, 0.1631, 0.5813], ["Ga", 0.5007, 0.495, 0.5816], ["Ga", 0.6647, 0.827, 0.5835], ["Ga", 0.4991, 0.9946, 0.5817], ["Ga", 0.668, 0.3301, 0.5828], ["Ga", 0.8318, 0.6618, 0.5803], ["Ga", 0.8318, 0.1621, 0.5815], ["N", 0.1661, 0.6633, 0.5682], ["N", 0.3323, 0.995, 0.5683], ["N", 0.1691, 0.1635, 0.5682], ["N", 0.3333, 0.4964, 0.5681], ["N", 0.4999, 0.8286, 0.5686], ["N", 0.5024, 0.3293, 0.5681], ["N", 0.665, 0.6631, 0.568], ["N", 0.831, 0.9946, 0.5686], ["N", 0.6652, 0.1621, 0.5681], ["N", 0.8341, 0.4951, 0.5679], ["N", 0.9995, 0.8316, 0.5678], ["N", 0.9994, 0.3281, 0.5681], ["Ga", 0.1668, 0.6662, 0.5281], ["Ga", 0.3333, 0.9993, 0.528], ["Ga", 0.1669, 0.1661, 0.5279], ["Ga", 0.3335, 0.4999, 0.5281], ["Ga", 0.5002, 0.8325, 0.5284], ["Ga", 0.5008, 0.3331, 0.5279], ["Ga", 0.6662, 0.6666, 0.528], ["Ga", 0.8326, 0.999, 0.5283], ["Ga", 0.6665, 0.1664, 0.528], ["Ga", 0.8333, 0.499, 0.5279], ["Ga", 0.0002, 0.8334, 0.5278], ["Ga", 0.9998, 0.3327, 0.5279], ["N", 0.0, 0.5, 0.5145], ["N", 0.1667, 0.8333, 0.5145], ["N", 0.0, 0.0, 0.5145], ["N", 0.1667, 0.3333, 0.5145], ["N", 0.3333, 0.6667, 0.5145], ["N", 0.3333, 0.1667, 0.5145], ["N", 0.5, 0.5, 0.5145], ["N", 0.6667, 0.8333, 0.5145], ["N", 0.5, 0.0, 0.5145], ["N", 0.6667, 0.3333, 0.5145], ["N", 0.8333, 0.6667, 0.5145], ["N", 0.8333, 0.1667, 0.5145], ["Ga", 0.0, 0.5, 0.4739], ["Ga", 0.1667, 0.8333, 0.4739], ["Ga", 0.0, 0.0, 0.4739], ["Ga", 0.1667, 0.3333, 0.4739], ["Ga", 0.3333, 0.6667, 0.4739], ["Ga", 0.3333, 0.1667, 0.4739], ["Ga", 0.5, 0.5, 0.4739], ["Ga", 0.6667, 0.8333, 0.4739], ["Ga", 0.5, 0.0, 0.4739], ["Ga", 0.6667, 0.3333, 0.4739], ["Ga", 0.8333, 0.6667, 0.4739], ["Ga", 0.8333, 0.1667, 0.4739], ["N", 0.1667, 0.6667, 0.4607], ["N", 0.3333, 1.0, 0.4607], ["N", 0.1667, 0.1667, 0.4607], ["N", 0.3333, 0.5, 0.4607], ["N", 0.5, 0.8333, 0.4607], ["N", 0.5, 0.3333, 0.4607], ["N", 0.6667, 0.6667, 0.4607], ["N", 0.8333, 1.0, 0.4607], ["N", 0.6667, 0.1667, 0.4607], ["N", 0.8333, 0.5, 0.4607], ["N", 0.0, 0.8333, 0.4607], ["N", 1.0, 0.3333, 0.4607], ["Ga", 0.1667, 0.6667, 0.4201], ["Ga", 0.3333, 1.0, 0.4201], ["Ga", 0.1667, 0.1667, 0.4201], ["Ga", 0.3333, 0.5, 0.4201], ["Ga", 0.5, 0.8333, 0.4201], ["Ga", 0.5, 0.3333, 0.4201], ["Ga", 0.6667, 0.6667, 0.4201], ["Ga", 0.8333, 1.0, 0.4201], ["Ga", 0.6667, 0.1667, 0.4201], ["Ga", 0.8333, 0.5, 0.4201], ["Ga", 0.0, 0.8333, 0.4201], ["Ga", 1.0, 0.3333, 0.4201], ["N", 0.0, 0.5, 0.4068], ["N", 0.1667, 0.8333, 0.4068], ["N", 0.0, 0.0, 0.4068], ["N", 0.1667, 0.3333, 0.4068], ["N", 0.3333, 0.6667, 0.4068], ["N", 0.3333, 0.1667, 0.4068], ["N", 0.5, 0.5, 0.4068], ["N", 0.6667, 0.8333, 0.4068], ["N", 0.5, 0.0, 0.4068], ["N", 0.6667, 0.3333, 0.4068], ["N", 0.8333, 0.6667, 0.4068], ["N", 0.8333, 0.1667, 0.4068], ["Ga", 0.0, 0.5, 0.3663], ["Ga", 0.1667, 0.8333, 0.3663], ["Ga", 0.0, 0.0, 0.3663], ["Ga", 0.1667, 0.3333, 0.3663], ["Ga", 0.3333, 0.6667, 0.3663], ["Ga", 0.3333, 0.1667, 0.3663], ["Ga", 0.5, 0.5, 0.3663], ["Ga", 0.6667, 0.8333, 0.3663], ["Ga", 0.5, 0.0, 0.3663], ["Ga", 0.6667, 0.3333, 0.3663], ["Ga", 0.8333, 0.6667, 0.3663], ["Ga", 0.8333, 0.1667, 0.3663], ["N", 0.1667, 0.6667, 0.353], ["N", 0.3333, 1.0, 0.353], ["N", 0.1667, 0.1667, 0.353], ["N", 0.3333, 0.5, 0.353], ["N", 0.5, 0.8333, 0.353], ["N", 0.5, 0.3333, 0.353], ["N", 0.6667, 0.6667, 0.353], ["N", 0.8333, 1.0, 0.353], ["N", 0.6667, 0.1667, 0.353], ["N", 0.8333, 0.5, 0.353], ["N", 0.0, 0.8333, 0.353], ["N", 1.0, 0.3333, 0.353], ["H", 0.3333, 1.0, 0.3318], ["H", 0.1667, 0.1667, 0.3318], ["H", 0.3333, 0.5, 0.3318], ["H", 0.5, 0.8333, 0.3318], ["H", 0.6667, 0.6667, 0.3318], ["H", 0.6667, 0.1667, 0.3318], ["H", 0.8333, 0.5, 0.3318], ["H", 0.0, 0.8333, 0.3318], ["H", 1.0, 0.3333, 0.3318], ["Ga", 0.9967, 0.5078, 0.9983], ["Ga", 0.1633, 0.8326, 0.0019], ["Ga", 0.9928, 0.9959, 0.0077], ["Ga", 0.1629, 0.3377, 0.999], ["Ga", 0.33, 0.6677, 0.0022], ["Ga", 0.3234, 0.1611, 0.9997], ["Ga", 0.4999, 0.4905, 0.9953], ["Ga", 0.6554, 0.8304, 0.9989], ["Ga", 0.4957, 0.9976, 0.0052], ["Ga", 0.6625, 0.324, 0.9949], ["Ga", 0.8223, 0.6612, 0.9994], ["Ga", 0.8405, 0.1653, 0.9973], ["N", 0.1614, 0.6656, 0.0144], ["N", 0.3261, 0.0, 0.0149], ["N", 0.1587, 0.1677, 0.0132], ["N", 0.3343, 0.4972, 0.0118], ["N", 0.4964, 0.8298, 0.0156], ["N", 0.4964, 0.3254, 0.0115], ["N", 0.6578, 0.6631, 0.0118], ["N", 0.8257, 0.9949, 0.0136], ["N", 0.6721, 0.1666, 0.0124], ["N", 0.8246, 0.4958, 0.0117], ["N", 0.9918, 0.8277, 0.0135], ["N", 0.9985, 0.3389, 0.0121], ["Ga", 0.1657, 0.6655, 0.0543], ["Ga", 0.3323, 0.0006, 0.0548], ["Ga", 0.168, 0.169, 0.0546], ["Ga", 0.3348, 0.4994, 0.0529], ["Ga", 0.4999, 0.8322, 0.055], ["Ga", 0.501, 0.3333, 0.0524], ["Ga", 0.6645, 0.6656, 0.0528], ["Ga", 0.8298, 0.9998, 0.0545], ["Ga", 0.6691, 0.169, 0.0531], ["Ga", 0.8317, 0.4984, 0.0527], ["Ga", 0.9986, 0.8304, 0.0548], ["Ga", 0.9997, 0.3344, 0.053], ["N", 0.0, 0.5, 0.0671], ["N", 0.1667, 0.8333, 0.0671], ["N", 0.0, 0.0, 0.0671], ["N", 0.1667, 0.3333, 0.0671], ["N", 0.3333, 0.6667, 0.0671], ["N", 0.3333, 0.1667, 0.0671], ["N", 0.5, 0.5, 0.0671], ["N", 0.6667, 0.8333, 0.0671], ["N", 0.5, 0.0, 0.0671], ["N", 0.6667, 0.3333, 0.0671], ["N", 0.8333, 0.6667, 0.0671], ["N", 0.8333, 0.1667, 0.0671], ["Ga", 0.0, 0.5, 0.1077], ["Ga", 0.1667, 0.8333, 0.1077], ["Ga", 0.0, 0.0, 0.1077], ["Ga", 0.1667, 0.3333, 0.1077], ["Ga", 0.3333, 0.6667, 0.1077], ["Ga", 0.3333, 0.1667, 0.1077], ["Ga", 0.5, 0.5, 0.1077], ["Ga", 0.6667, 0.8333, 0.1077], ["Ga", 0.5, 0.0, 0.1077], ["Ga", 0.6667, 0.3333, 0.1077], ["Ga", 0.8333, 0.6667, 0.1077], ["Ga", 0.8333, 0.1667, 0.1077], ["N", 0.1667, 0.6667, 0.1209], ["N", 0.3333, 1.0, 0.1209], ["N", 0.1667, 0.1667, 0.1209], ["N", 0.3333, 0.5, 0.1209], ["N", 0.5, 0.8333, 0.1209], ["N", 0.5, 0.3333, 0.1209], ["N", 0.6667, 0.6667, 0.1209], ["N", 0.8333, 1.0, 0.1209], ["N", 0.6667, 0.1667, 0.1209], ["N", 0.8333, 0.5, 0.1209], ["N", 0.0, 0.8333, 0.1209], ["N", 1.0, 0.3333, 0.1209], ["Ga", 0.1667, 0.6667, 0.1615], ["Ga", 0.3333, 1.0, 0.1615], ["Ga", 0.1667, 0.1667, 0.1615], ["Ga", 0.3333, 0.5, 0.1615], ["Ga", 0.5, 0.8333, 0.1615], ["Ga", 0.5, 0.3333, 0.1615], ["Ga", 0.6667, 0.6667, 0.1615], ["Ga", 0.8333, 1.0, 0.1615], ["Ga", 0.6667, 0.1667, 0.1615], ["Ga", 0.8333, 0.5, 0.1615], ["Ga", 0.0, 0.8333, 0.1615], ["Ga", 1.0, 0.3333, 0.1615], ["N", 0.0, 0.5, 0.1748], ["N", 0.1667, 0.8333, 0.1748], ["N", 0.0, 0.0, 0.1748], ["N", 0.1667, 0.3333, 0.1748], ["N", 0.3333, 0.6667, 0.1748], ["N", 0.3333, 0.1667, 0.1748], ["N", 0.5, 0.5, 0.1748], ["N", 0.6667, 0.8333, 0.1748], ["N", 0.5, 0.0, 0.1748], ["N", 0.6667, 0.3333, 0.1748], ["N", 0.8333, 0.6667, 0.1748], ["N", 0.8333, 0.1667, 0.1748], ["Ga", 0.0, 0.5, 0.2153], ["Ga", 0.1667, 0.8333, 0.2153], ["Ga", 0.0, 0.0, 0.2153], ["Ga", 0.1667, 0.3333, 0.2153], ["Ga", 0.3333, 0.6667, 0.2153], ["Ga", 0.3333, 0.1667, 0.2153], ["Ga", 0.5, 0.5, 0.2153], ["Ga", 0.6667, 0.8333, 0.2153], ["Ga", 0.5, 0.0, 0.2153], ["Ga", 0.6667, 0.3333, 0.2153], ["Ga", 0.8333, 0.6667, 0.2153], ["Ga", 0.8333, 0.1667, 0.2153], ["N", 0.1667, 0.6667, 0.2286], ["N", 0.3333, 1.0, 0.2286], ["N", 0.1667, 0.1667, 0.2286], ["N", 0.3333, 0.5, 0.2286], ["N", 0.5, 0.8333, 0.2286], ["N", 0.5, 0.3333, 0.2286], ["N", 0.6667, 0.6667, 0.2286], ["N", 0.8333, 1.0, 0.2286], ["N", 0.6667, 0.1667, 0.2286], ["N", 0.8333, 0.5, 0.2286], ["N", 0.0, 0.8333, 0.2286], ["N", 1.0, 0.3333, 0.2286], ["H", 0.3333, 1.0, 0.2498], ["H", 0.1667, 0.1667, 0.2498], ["H", 0.3333, 0.5, 0.2498], ["H", 0.5, 0.8333, 0.2498], ["H", 0.6667, 0.6667, 0.2498], ["H", 0.6667, 0.1667, 0.2498], ["H", 0.8333, 0.5, 0.2498], ["H", 0.0, 0.8333, 0.2498], ["H", 1.0, 0.3333, 0.2498], ["Lu", 0.268, 0.7027, 0.8784], ["Lu", 0.792, 0.5554, 0.7014], ["N", 0.5161, 0.3475, 0.8965], ["O", 0.4777, 0.725, 0.8041], ["O", 0.9705, 0.6871, 0.727], ["O", 0.3373, 0.9677, 0.6826], ["In", 0.6318, 0.3494, 0.86], ["O", 0.4613, 0.0793, 0.7351], ["N", 0.3788, 0.9753, 0.8011], ["O", 0.1619, 0.347, 0.959], ["In", 0.6932, 0.7767, 0.7948], ["N", 0.6549, 0.2981, 0.9547], ["N", 0.2147, 0.1615, 0.6771], ["O", 0.4972, 0.48, 0.6193], ["O", 0.8956, 0.4707, 0.7842], ["O", 0.6581, 0.0166, 0.9044], ["N", 0.0386, 0.3194, 0.6744], ["Lu", 0.0958, 0.1285, 0.9403], ["Lu", 0.4879, 0.0429, 0.8791], ["In", 0.0345, 0.5845, 0.7546], ["N", 0.8353, 0.9467, 0.8668], ["N", 0.9819, 0.9093, 0.9259], ["O", 0.9972, 0.0053, 0.6196], ["Lu", 0.9903, 0.6495, 0.644], ["In", 0.1363, 0.3917, 0.8711], ["O", 0.8741, 0.4172, 0.7253], ["N", 0.9614, 0.3458, 0.8974], ["In", 0.2029, 0.2713, 0.7709], ["O", 0.7348, 0.1122, 0.7245], ["In", 0.4554, 0.5068, 0.8909], ["O", 0.7272, 0.9809, 0.8081], ["In", 0.6207, 0.8449, 0.8772], ["O", 0.5934, 0.3578, 0.7158], ["N", 0.4963, 0.4649, 0.9551], ["In", 0.3241, 0.9824, 0.6401], ["Lu", 0.3086, 0.2236, 0.8612], ["O", 0.1687, 0.9523, 0.7274], ["N", 0.4832, 0.3218, 0.8304], ["O", 0.6512, 0.6339, 0.7111], ["O", 0.6462, 0.8538, 0.9609], ["In", 0.3938, 0.67, 0.7636], ["Lu", 0.9604, 0.8372, 0.7556], ["Lu", 0.6556, 0.0913, 0.9446], ["N", 0.667, 0.1601, 0.6677], ["O", 0.8107, 0.6655, 0.9604], ["O", 0.999, 0.234, 0.7812], ["In", 0.2907, 0.9158, 0.7608], ["N", 0.3065, 0.3101, 0.7317], ["In", 0.5386, 0.0193, 0.6998], ["In", 0.169, 0.5018, 0.6471], ["In", 0.9299, 0.0411, 0.8277], ["N", 0.3835, 0.4792, 0.7773], ["O", 0.1563, 0.8274, 0.6197], ["In", 0.4515, 0.1903, 0.7978], ["O", 0.2688, 0.1397, 0.9623], ["N", 0.3237, 0.4292, 0.8549], ["In", 0.8319, 0.1477, 0.8782], ["N", 0.3441, 0.4852, 0.6667], ["In", 0.9379, 0.514, 0.8755], ["O", 0.3011, 0.0177, 0.862], ["In", 0.8061, 0.7216, 0.8657], ["In", 0.6875, 0.4841, 0.9327], ["In", 0.8533, 0.2876, 0.6916], ["In", 0.4496, 0.5051, 0.8196], ["Lu", 0.1583, 0.9276, 0.8186], ["O", 0.9951, 0.5323, 0.9594], ["N", 0.2499, 0.7144, 0.7422], ["In", 0.5197, 0.9235, 0.8174], ["O", 0.1883, 0.1638, 0.901], ["In", 0.4425, 0.228, 0.9368], ["O", 0.1575, 0.8331, 0.9641], ["In", 0.2127, 0.3454, 0.698], ["In", 0.7525, 0.5259, 0.8015], ["In", 0.1667, 0.7804, 0.7028], ["Lu", 0.8755, 0.303, 0.8091], ["In", 0.8456, 0.8245, 0.6412], ["O", 0.0133, 0.794, 0.852], ["N", 0.8723, 0.1517, 0.9582], ["O", 0.6185, 0.8291, 0.7527], ["O", 0.1139, 0.559, 0.853], ["Lu", 0.8076, 0.0578, 0.7631], ["O", 0.6464, 0.6978, 0.9], ["O", 0.9049, 0.9653, 0.7298], ["O", 0.1461, 0.6516, 0.6712], ["N", 0.6805, 0.6375, 0.8283], ["Lu", 0.6809, 0.2678, 0.7459], ["O", 0.3528, 0.1623, 0.6197], ["In", 0.0287, 0.9799, 0.6926], ["O", 0.4795, 0.9806, 0.9682], ["O", 0.8181, 0.4459, 0.8376], ["Lu", 0.1048, 0.9397, 0.8859], ["O", 0.9669, 0.2408, 0.8425], ["O", 0.2377, 0.1093, 0.7849], ["O", 0.0047, 0.4901, 0.6197], ["O", 0.323, 0.6758, 0.9644], ["O", 0.4359, 0.0463, 0.9203], ["O", 0.8508, 0.9849, 0.6708], ["O", 0.918, 0.9315, 0.7908], ["O", 0.5945, 0.3624, 0.7737], ["In", 0.7121, 0.3073, 0.6354], ["Lu", 0.3204, 0.8424, 0.9423], ["In", 0.9769, 0.3559, 0.9414], ["O", 0.7154, 0.1764, 0.7816], ["In", 0.3313, 0.3125, 0.6424], ["N", 0.941, 0.7742, 0.6753], ["O", 0.8367, 0.6586, 0.6176], ["O", 0.1634, 0.3185, 0.6194], ["O", 0.8244, 0.4607, 0.666], ["N", 0.8449, 0.599, 0.9004], ["In", 0.3509, 0.5278, 0.9452], ["In", 0.6572, 0.9871, 0.6449], ["In", 0.9891, 0.1625, 0.6433], ["O", 0.7489, 0.6531, 0.7678], ["Lu", 0.5361, 0.4766, 0.7432], ["O", 0.0876, 0.7905, 0.7822], ["N", 0.3127, 0.5735, 0.9047], ["O", 0.1766, 0.7887, 0.9053], ["N", 0.4572, 0.853, 0.8592], ["N", 0.6629, 0.8193, 0.6235], ["In", 0.9962, 0.718, 0.9357], ["O", 0.8235, 0.1617, 0.6199], ["O", 0.5534, 0.8529, 0.6822], ["Lu", 0.6988, 0.8411, 0.71], ["O", 0.1247, 0.0805, 0.8406], ["In", 0.4916, 0.6467, 0.6426], ["In", 0.775, 0.8209, 0.9368], ["In", 0.346, 0.1577, 0.7116], ["O", 0.4946, 0.9908, 0.6198], ["O", 0.6714, 0.1767, 0.8564], ["O", 0.3282, 0.6522, 0.62]]}, "structure_after_r2scan": {"lattice_angstrom": [[9.567, 5.524, 0.0], [-9.567, 5.524, 0.0], [0.0, 0.0, 48.242]], "sites_fractional": [["Ga", 0.0044, 0.4986, 0.5817], ["Ga", 0.167, 0.8329, 0.5811], ["Ga", 0.0045, 0.0035, 0.5821], ["Ga", 0.1706, 0.334, 0.5815], ["Ga", 0.3353, 0.6666, 0.5824], ["Ga", 0.3379, 0.1673, 0.5823], ["Ga", 0.5031, 0.4983, 0.5818], ["Ga", 0.6694, 0.8316, 0.5839], ["Ga", 0.5023, 0.9985, 0.581], ["Ga", 0.6705, 0.3339, 0.5828], ["Ga", 0.8347, 0.6663, 0.5809], ["Ga", 0.8347, 0.1664, 0.5814], ["N", 0.1695, 0.6673, 0.5683], ["N", 0.3353, 0.0002, 0.5687], ["N", 0.1719, 0.1678, 0.5687], ["N", 0.336, 0.4999, 0.5684], ["N", 0.5037, 0.8321, 0.5689], ["N", 0.5036, 0.3321, 0.5685], ["N", 0.6678, 0.6667, 0.5685], ["N", 0.8346, 0.9988, 0.569], ["N", 0.6684, 0.1659, 0.5681], ["N", 0.8374, 0.5001, 0.5683], ["N", 0.002, 0.8362, 0.5683], ["N", 0.0028, 0.3316, 0.5684], ["Ga", 0.1672, 0.6667, 0.528], ["Ga", 0.3336, 0.0003, 0.528], ["Ga", 0.1674, 0.1668, 0.5281], ["Ga", 0.3337, 0.5002, 0.5281], ["Ga", 0.5008, 0.8329, 0.5284], ["Ga", 0.5007, 0.3332, 0.5281], ["Ga", 0.6666, 0.6671, 0.5282], ["Ga", 0.8329, 0.9993, 0.5284], ["Ga", 0.6669, 0.1669, 0.5279], ["Ga", 0.8337, 0.4998, 0.528], ["Ga", 0.0002, 0.834, 0.528], ["Ga", 0.0004, 0.3331, 0.5279], ["N", 0.0, 0.5, 0.5145], ["N", 0.1667, 0.8333, 0.5145], ["N", 0.0, 0.0, 0.5145], ["N", 0.1667, 0.3333, 0.5145], ["N", 0.3333, 0.6667, 0.5145], ["N", 0.3333, 0.1667, 0.5145], ["N", 0.5, 0.5, 0.5145], ["N", 0.6667, 0.8333, 0.5145], ["N", 0.5, 0.0, 0.5145], ["N", 0.6667, 0.3333, 0.5145], ["N", 0.8333, 0.6667, 0.5145], ["N", 0.8333, 0.1667, 0.5145], ["Ga", 0.0, 0.5, 0.4739], ["Ga", 0.1667, 0.8333, 0.4739], ["Ga", 0.0, 0.0, 0.4739], ["Ga", 0.1667, 0.3333, 0.4739], ["Ga", 0.3333, 0.6667, 0.4739], ["Ga", 0.3333, 0.1667, 0.4739], ["Ga", 0.5, 0.5, 0.4739], ["Ga", 0.6667, 0.8333, 0.4739], ["Ga", 0.5, 0.0, 0.4739], ["Ga", 0.6667, 0.3333, 0.4739], ["Ga", 0.8333, 0.6667, 0.4739], ["Ga", 0.8333, 0.1667, 0.4739], ["N", 0.1667, 0.6667, 0.4607], ["N", 0.3333, 1.0, 0.4607], ["N", 0.1667, 0.1667, 0.4607], ["N", 0.3333, 0.5, 0.4607], ["N", 0.5, 0.8333, 0.4607], ["N", 0.5, 0.3333, 0.4607], ["N", 0.6667, 0.6667, 0.4607], ["N", 0.8333, 1.0, 0.4607], ["N", 0.6667, 0.1667, 0.4607], ["N", 0.8333, 0.5, 0.4607], ["N", 0.0, 0.8333, 0.4607], ["N", 1.0, 0.3333, 0.4607], ["Ga", 0.1667, 0.6667, 0.4201], ["Ga", 0.3333, 1.0, 0.4201], ["Ga", 0.1667, 0.1667, 0.4201], ["Ga", 0.3333, 0.5, 0.4201], ["Ga", 0.5, 0.8333, 0.4201], ["Ga", 0.5, 0.3333, 0.4201], ["Ga", 0.6667, 0.6667, 0.4201], ["Ga", 0.8333, 1.0, 0.4201], ["Ga", 0.6667, 0.1667, 0.4201], ["Ga", 0.8333, 0.5, 0.4201], ["Ga", 0.0, 0.8333, 0.4201], ["Ga", 1.0, 0.3333, 0.4201], ["N", 0.0, 0.5, 0.4068], ["N", 0.1667, 0.8333, 0.4068], ["N", 0.0, 0.0, 0.4068], ["N", 0.1667, 0.3333, 0.4068], ["N", 0.3333, 0.6667, 0.4068], ["N", 0.3333, 0.1667, 0.4068], ["N", 0.5, 0.5, 0.4068], ["N", 0.6667, 0.8333, 0.4068], ["N", 0.5, 0.0, 0.4068], ["N", 0.6667, 0.3333, 0.4068], ["N", 0.8333, 0.6667, 0.4068], ["N", 0.8333, 0.1667, 0.4068], ["Ga", 0.0, 0.5, 0.3663], ["Ga", 0.1667, 0.8333, 0.3663], ["Ga", 0.0, 0.0, 0.3663], ["Ga", 0.1667, 0.3333, 0.3663], ["Ga", 0.3333, 0.6667, 0.3663], ["Ga", 0.3333, 0.1667, 0.3663], ["Ga", 0.5, 0.5, 0.3663], ["Ga", 0.6667, 0.8333, 0.3663], ["Ga", 0.5, 0.0, 0.3663], ["Ga", 0.6667, 0.3333, 0.3663], ["Ga", 0.8333, 0.6667, 0.3663], ["Ga", 0.8333, 0.1667, 0.3663], ["N", 0.1667, 0.6667, 0.353], ["N", 0.3333, 1.0, 0.353], ["N", 0.1667, 0.1667, 0.353], ["N", 0.3333, 0.5, 0.353], ["N", 0.5, 0.8333, 0.353], ["N", 0.5, 0.3333, 0.353], ["N", 0.6667, 0.6667, 0.353], ["N", 0.8333, 1.0, 0.353], ["N", 0.6667, 0.1667, 0.353], ["N", 0.8333, 0.5, 0.353], ["N", 0.0, 0.8333, 0.353], ["N", 1.0, 0.3333, 0.353], ["H", 0.3333, 1.0, 0.3318], ["H", 0.1667, 0.1667, 0.3318], ["H", 0.3333, 0.5, 0.3318], ["H", 0.5, 0.8333, 0.3318], ["H", 0.6667, 0.6667, 0.3318], ["H", 0.6667, 0.1667, 0.3318], ["H", 0.8333, 0.5, 0.3318], ["H", 0.0, 0.8333, 0.3318], ["H", 1.0, 0.3333, 0.3318], ["Ga", 0.9985, 0.5101, 0.9986], ["Ga", 0.1671, 0.8355, 0.002], ["Ga", 0.996, 0.9988, 0.0076], ["Ga", 0.1668, 0.3424, 0.9985], ["Ga", 0.3319, 0.6701, 0.0017], ["Ga", 0.328, 0.1648, 0.9998], ["Ga", 0.5015, 0.4941, 0.9952], ["Ga", 0.6579, 0.8317, 0.9991], ["Ga", 0.5001, 0.0009, 0.0046], ["Ga", 0.6634, 0.3291, 0.9948], ["Ga", 0.8252, 0.6647, 0.9997], ["Ga", 0.8427, 0.1696, 0.9969], ["N", 0.1641, 0.668, 0.0144], ["N", 0.3306, 0.003, 0.0148], ["N", 0.1621, 0.1712, 0.013], ["N", 0.337, 0.501, 0.0118], ["N", 0.4982, 0.8323, 0.0153], ["N", 0.4984, 0.3296, 0.0117], ["N", 0.6602, 0.6649, 0.0122], ["N", 0.8286, 0.9983, 0.0134], ["N", 0.6741, 0.1709, 0.0123], ["N", 0.8269, 0.4989, 0.0119], ["N", 0.9957, 0.8309, 0.0136], ["N", 0.0017, 0.3417, 0.0121], ["Ga", 0.1659, 0.6657, 0.0543], ["Ga", 0.333, 0.0009, 0.0546], ["Ga", 0.1683, 0.1697, 0.0544], ["Ga", 0.3351, 0.5, 0.0528], ["Ga", 0.4999, 0.8326, 0.0548], ["Ga", 0.5014, 0.3339, 0.0525], ["Ga", 0.6646, 0.6657, 0.0529], ["Ga", 0.8299, 1.0, 0.0543], ["Ga", 0.6694, 0.1697, 0.0529], ["Ga", 0.8318, 0.4986, 0.0527], ["Ga", 0.9989, 0.8307, 0.0547], ["Ga", 0.0002, 0.3348, 0.0529], ["N", 0.0, 0.5, 0.0671], ["N", 0.1667, 0.8333, 0.0671], ["N", 0.0, 0.0, 0.0671], ["N", 0.1667, 0.3333, 0.0671], ["N", 0.3333, 0.6667, 0.0671], ["N", 0.3333, 0.1667, 0.0671], ["N", 0.5, 0.5, 0.0671], ["N", 0.6667, 0.8333, 0.0671], ["N", 0.5, 0.0, 0.0671], ["N", 0.6667, 0.3333, 0.0671], ["N", 0.8333, 0.6667, 0.0671], ["N", 0.8333, 0.1667, 0.0671], ["Ga", 0.0, 0.5, 0.1077], ["Ga", 0.1667, 0.8333, 0.1077], ["Ga", 0.0, 0.0, 0.1077], ["Ga", 0.1667, 0.3333, 0.1077], ["Ga", 0.3333, 0.6667, 0.1077], ["Ga", 0.3333, 0.1667, 0.1077], ["Ga", 0.5, 0.5, 0.1077], ["Ga", 0.6667, 0.8333, 0.1077], ["Ga", 0.5, 0.0, 0.1077], ["Ga", 0.6667, 0.3333, 0.1077], ["Ga", 0.8333, 0.6667, 0.1077], ["Ga", 0.8333, 0.1667, 0.1077], ["N", 0.1667, 0.6667, 0.1209], ["N", 0.3333, 1.0, 0.1209], ["N", 0.1667, 0.1667, 0.1209], ["N", 0.3333, 0.5, 0.1209], ["N", 0.5, 0.8333, 0.1209], ["N", 0.5, 0.3333, 0.1209], ["N", 0.6667, 0.6667, 0.1209], ["N", 0.8333, 1.0, 0.1209], ["N", 0.6667, 0.1667, 0.1209], ["N", 0.8333, 0.5, 0.1209], ["N", 0.0, 0.8333, 0.1209], ["N", 1.0, 0.3333, 0.1209], ["Ga", 0.1667, 0.6667, 0.1615], ["Ga", 0.3333, 1.0, 0.1615], ["Ga", 0.1667, 0.1667, 0.1615], ["Ga", 0.3333, 0.5, 0.1615], ["Ga", 0.5, 0.8333, 0.1615], ["Ga", 0.5, 0.3333, 0.1615], ["Ga", 0.6667, 0.6667, 0.1615], ["Ga", 0.8333, 1.0, 0.1615], ["Ga", 0.6667, 0.1667, 0.1615], ["Ga", 0.8333, 0.5, 0.1615], ["Ga", 0.0, 0.8333, 0.1615], ["Ga", 1.0, 0.3333, 0.1615], ["N", 0.0, 0.5, 0.1748], ["N", 0.1667, 0.8333, 0.1748], ["N", 0.0, 0.0, 0.1748], ["N", 0.1667, 0.3333, 0.1748], ["N", 0.3333, 0.6667, 0.1748], ["N", 0.3333, 0.1667, 0.1748], ["N", 0.5, 0.5, 0.1748], ["N", 0.6667, 0.8333, 0.1748], ["N", 0.5, 0.0, 0.1748], ["N", 0.6667, 0.3333, 0.1748], ["N", 0.8333, 0.6667, 0.1748], ["N", 0.8333, 0.1667, 0.1748], ["Ga", 0.0, 0.5, 0.2153], ["Ga", 0.1667, 0.8333, 0.2153], ["Ga", 0.0, 0.0, 0.2153], ["Ga", 0.1667, 0.3333, 0.2153], ["Ga", 0.3333, 0.6667, 0.2153], ["Ga", 0.3333, 0.1667, 0.2153], ["Ga", 0.5, 0.5, 0.2153], ["Ga", 0.6667, 0.8333, 0.2153], ["Ga", 0.5, 0.0, 0.2153], ["Ga", 0.6667, 0.3333, 0.2153], ["Ga", 0.8333, 0.6667, 0.2153], ["Ga", 0.8333, 0.1667, 0.2153], ["N", 0.1667, 0.6667, 0.2286], ["N", 0.3333, 1.0, 0.2286], ["N", 0.1667, 0.1667, 0.2286], ["N", 0.3333, 0.5, 0.2286], ["N", 0.5, 0.8333, 0.2286], ["N", 0.5, 0.3333, 0.2286], ["N", 0.6667, 0.6667, 0.2286], ["N", 0.8333, 1.0, 0.2286], ["N", 0.6667, 0.1667, 0.2286], ["N", 0.8333, 0.5, 0.2286], ["N", 0.0, 0.8333, 0.2286], ["N", 1.0, 0.3333, 0.2286], ["H", 0.3333, 1.0, 0.2498], ["H", 0.1667, 0.1667, 0.2498], ["H", 0.3333, 0.5, 0.2498], ["H", 0.5, 0.8333, 0.2498], ["H", 0.6667, 0.6667, 0.2498], ["H", 0.6667, 0.1667, 0.2498], ["H", 0.8333, 0.5, 0.2498], ["H", 0.0, 0.8333, 0.2498], ["H", 1.0, 0.3333, 0.2498], ["Lu", 0.2874, 0.7336, 0.8775], ["Lu", 0.8124, 0.577, 0.7003], ["N", 0.5318, 0.372, 0.8945], ["O", 0.4872, 0.7056, 0.801], ["O", 0.9743, 0.6998, 0.7295], ["O", 0.3474, 0.9833, 0.6832], ["In", 0.646, 0.3944, 0.8567], ["O", 0.4722, 0.0873, 0.7368], ["N", 0.3736, 0.965, 0.8012], ["O", 0.1717, 0.3583, 0.9587], ["In", 0.713, 0.7785, 0.8041], ["N", 0.6518, 0.309, 0.9547], ["N", 0.2362, 0.1941, 0.6853], ["O", 0.5028, 0.4885, 0.6198], ["O", 0.8903, 0.4548, 0.782], ["O", 0.6764, 0.0475, 0.9026], ["N", 0.0502, 0.3328, 0.6756], ["Lu", 0.1099, 0.1413, 0.9404], ["Lu", 0.514, 0.0746, 0.876], ["In", 0.0425, 0.5909, 0.755], ["N", 0.8492, 0.9655, 0.8658], ["N", 0.9943, 0.9228, 0.9269], ["O", 0.0068, 0.0203, 0.6207], ["Lu", 0.0004, 0.6559, 0.6426], ["In", 0.154, 0.42, 0.8689], ["O", 0.8818, 0.4369, 0.7243], ["N", 0.9838, 0.372, 0.8967], ["In", 0.1542, 0.2075, 0.7674], ["O", 0.7484, 0.1396, 0.7256], ["In", 0.4732, 0.532, 0.8859], ["O", 0.7265, 0.9733, 0.8072], ["In", 0.6389, 0.8699, 0.8777], ["O", 0.5872, 0.3598, 0.7167], ["N", 0.4987, 0.4708, 0.955], ["In", 0.3313, 0.9868, 0.6399], ["Lu", 0.3179, 0.2321, 0.8608], ["O", 0.1758, 0.9692, 0.7293], ["N", 0.481, 0.3147, 0.8279], ["O", 0.6747, 0.6531, 0.7124], ["O", 0.6446, 0.8429, 0.9613], ["In", 0.4099, 0.6927, 0.758], ["Lu", 0.963, 0.8424, 0.7579], ["Lu", 0.6606, 0.1167, 0.9431], ["N", 0.6716, 0.1678, 0.6685], ["O", 0.818, 0.6751, 0.961], ["O", 0.9813, 0.1964, 0.7861], ["In", 0.2904, 0.9189, 0.7604], ["N", 0.3105, 0.3729, 0.7435], ["In", 0.5511, 0.027, 0.701], ["In", 0.1809, 0.5127, 0.6475], ["In", 0.9502, 0.0666, 0.8267], ["N", 0.3685, 0.484, 0.7655], ["O", 0.1625, 0.8343, 0.6195], ["In", 0.4718, 0.1845, 0.7964], ["O", 0.2769, 0.1458, 0.9628], ["N", 0.3311, 0.4365, 0.8517], ["In", 0.8537, 0.173, 0.878], ["N", 0.3596, 0.5008, 0.6685], ["In", 0.9599, 0.5497, 0.8747], ["O", 0.3138, 0.0236, 0.8622], ["In", 0.8227, 0.7446, 0.8686], ["In", 0.6895, 0.4953, 0.9324], ["In", 0.8619, 0.3049, 0.6904], ["In", 0.4396, 0.4861, 0.8135], ["Lu", 0.1511, 0.9219, 0.8192], ["O", 0.9975, 0.5366, 0.9601], ["N", 0.2521, 0.7247, 0.7403], ["In", 0.5119, 0.9046, 0.8149], ["O", 0.2273, 0.1749, 0.9042], ["In", 0.4383, 0.2379, 0.9335], ["O", 0.1682, 0.8393, 0.9644], ["In", 0.2293, 0.3763, 0.701], ["In", 0.7742, 0.5408, 0.8005], ["In", 0.1651, 0.7928, 0.7017], ["Lu", 0.8475, 0.2967, 0.814], ["In", 0.8614, 0.8405, 0.642], ["O", 0.0253, 0.7906, 0.8557], ["N", 0.8727, 0.1626, 0.9579], ["O", 0.6132, 0.8534, 0.7475], ["O", 0.1354, 0.5881, 0.8524], ["Lu", 0.7829, 0.0539, 0.7626], ["O", 0.66, 0.7192, 0.9005], ["O", 0.9154, 0.9862, 0.7355], ["O", 0.157, 0.6641, 0.6711], ["N", 0.6815, 0.6196, 0.8339], ["Lu", 0.6975, 0.2898, 0.7466], ["O", 0.347, 0.1663, 0.6217], ["In", 0.0482, 0.0003, 0.6947], ["O", 0.4922, 0.9899, 0.9675], ["O", 0.84, 0.4718, 0.8368], ["Lu", 0.1269, 0.9495, 0.8877], ["O", 0.9817, 0.2625, 0.8419], ["O", 0.2424, 0.102, 0.7849], ["O", 0.0139, 0.4968, 0.6199], ["O", 0.3248, 0.6799, 0.964], ["O", 0.4474, 0.0585, 0.9181], ["O", 0.872, 0.9989, 0.6738], ["O", 0.9435, 0.9094, 0.8006], ["O", 0.6037, 0.3807, 0.7744], ["In", 0.7137, 0.3138, 0.6351], ["Lu", 0.3318, 0.8518, 0.942], ["In", 0.9902, 0.3673, 0.9407], ["O", 0.6902, 0.1733, 0.7842], ["In", 0.3408, 0.3262, 0.6438], ["N", 0.9658, 0.793, 0.6768], ["O", 0.8449, 0.6719, 0.6187], ["O", 0.1723, 0.3293, 0.6205], ["O", 0.832, 0.4706, 0.6658], ["N", 0.8547, 0.6119, 0.9021], ["In", 0.3647, 0.5432, 0.9428], ["In", 0.6597, 0.9972, 0.6441], ["In", 0.9939, 0.1777, 0.6436], ["O", 0.7472, 0.6692, 0.7708], ["Lu", 0.5577, 0.4986, 0.7437], ["O", 0.0836, 0.7767, 0.7832], ["N", 0.3354, 0.5996, 0.9025], ["O", 0.1831, 0.7961, 0.9065], ["N", 0.4795, 0.8773, 0.858], ["N", 0.6757, 0.8319, 0.6247], ["In", 0.0026, 0.7241, 0.9369], ["O", 0.8283, 0.1706, 0.6202], ["O", 0.5665, 0.8649, 0.6826], ["Lu", 0.72, 0.8592, 0.7083], ["O", 0.13, 0.081, 0.8438], ["In", 0.5036, 0.6575, 0.6425], ["In", 0.7887, 0.8362, 0.9379], ["In", 0.377, 0.1684, 0.71], ["O", 0.4994, 0.9971, 0.6196], ["O", 0.699, 0.2114, 0.853], ["O", 0.3385, 0.6605, 0.6204]]}, "definitions": "The barrier for holes is the channel's valence edge less the insulator's, and that for electrons is the insulator's conduction edge less the channel's. By our own rule, the glass's valence edge passes over one filled level for every 20 anions, which in oxides usually puts it 0.2 to 0.7 eV under the highest, and with nitrogen can put it further. Its conduction edge passes over up to as many empty levels that are spread over fewer than ten atoms.", "run_times": ["r²SCAN and HSE06 on the channel's crystal (4 atoms): 11 s on 16 vCPUs (Intel Xeon).", "melt, quench and vibrations of the glass with PET-MAD, 6 runs (115 atoms): 1,849 to 3,394 s each on 4 vCPUs (AMD EPYC).", "r²SCAN relaxation of the glass in the DFT code, 6 runs (115 atoms): 380 to 664 s each on 16 vCPUs (AMD EPYC, Intel Xeon).", "levels of the glass in the DFT code, once with HSE06 and twice with dielectric-dependent PBE0, 6 runs (115 atoms): 629 to 1,023 s each on 16 vCPUs (AMD EPYC, Intel Xeon).", "melt and quench of the insulator on the channel with PET-MAD, 10 runs (298 atoms): 727 to 1,583 s each on 16 vCPUs (AMD EPYC, Intel Xeon).", "r²SCAN relaxation of the stack in the DFT code, 10 runs (388 atoms): 654 to 1,577 s each on 16 vCPUs (AMD EPYC, Intel Xeon)."]}